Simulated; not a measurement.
{"formula": "FeIrO4", "space_group": "I4_1md", "property": "relaxed structure and formation energy", "method": {"name": "r²SCAN+U (U = 2.5 eV on Fe)", "program": "Our DFT code, and our DFT code for spin–orbit coupling, in r²SCAN's locally collinear form", "known_error": "On oxides and halides with a U in our tests, it missed measured formation enthalpies by 0.03 eV per atom and volumes by 1% on average. Its competing phases and elements may have used any of our builds. Put on one zero, their energies agreed within 0.13 meV per atom in nine of ten, but about one magnetic run in fifty ended in another state."}, "notes": ["A learned potential took the relaxation's first steps, and DFT finished it. No distortion of lower symmetry was looked for, except any that an order of spins or orbitals brings, so the crystal may be unstable against one.", "The values with spin–orbit coupling rest on a further run, with no atom moved and the spins started along c. All the others leave it out. In our tests on six compounds, our DFT code and VASP differed by 0.01 eV per atom on average in the coupling's effect on the formation energy.", "The hull is built from a list of measured and predicted phases of these elements, in the same method. Most of those were relaxed by a learned potential and then loosely by DFT, which in a few left the potential's cell as it was.", "The energies of the metals with a U, and of O₂, F₂ and Cl₂, each have a shift that is fitted to measured formation enthalpies.", "A label such as O1 counts that element's sites, in the structure's order.", "The formation energy is relative to Fe's fitted energy, fcc Ir and O₂'s fitted energy.", "Our list of phases has no other structure of this formula, so none was compared.", "The magnetic orders were compared without spin–orbit coupling, which is strong on Ir, and can change which is lowest.", "r²SCAN+U can choose the wrong magnetic order, or give one to a crystal that really has none."], "caution": "Some of these results are doubtful; see the notes after them.", "values": {"formation_energy_eV_per_atom": -1.242, "energy_above_hull_meV_per_atom": 8, "band_gap_eV": 0.0, "states_at_fermi_level_per_eV_per_atom": 0.16, "unenhanced_sommerfeld_coefficient_mJ_per_K2_per_mol_of_atoms": 0.38, "density_g_per_cm3": 8.17, "volume_Å3_per_atom": 10.57, "magnetic_order": "antiferromagnetic", "kind_of_order_is_decided_in_this_method": true, "net_moment_μB_per_formula_unit": 0.0, "formation_energy_with_spin_orbit_eV_per_atom": -1.26, "band_gap_with_spin_orbit_eV": 0.0, "states_at_fermi_level_with_spin_orbit_per_eV_per_atom": 0.29, "dimensions_of_bonding": 3, "is_polar": true, "nearest_neighbours_Å": {"Ir–O": 1.93, "Fe–O": 1.95}, "neighbours": {"Fe": "6 O (2 at 1.95, 2 at 1.97 and 2 at 2.09 Å) [FeO₆ octahedron, angles 75 to 103°]", "Ir": "6 O (2 at 1.93, 2 at 1.95 and 2 at 1.99 Å) [IrO₆ octahedron, angles 79 to 101°]", "O1": "2 Fe at 1.95 and 1.97 Å and 1 Ir at 1.95 Å", "O2": "2 Ir at 1.93 and 1.99 Å and 1 Fe at 2.09 Å"}, "shortest_distances_of_other_pairs_Å": {"Fe–Ir": 3.01, "Fe–Fe": 3.55, "Ir–Ir": 3.55}, "lowest_mixture_of_other_formulas": [{"formula": "FeIr2O6", "space_group": "P4_2/mnm", "share_of_atoms": 0.75, "formation_energy_eV_per_atom": -1.194, "structure_is_from": "our own calculations"}, {"formula": "Fe2O3", "space_group": "R-3c", "share_of_atoms": 0.208, "formation_energy_eV_per_atom": -1.703, "structure_is_from": "the Materials Project"}, {"formula": "O2", "share_of_atoms": 0.042}], "energy_above_that_mixture_meV_per_atom": 8}, "structure": {"cell": {"a": 6.394, "c": 6.204}, "sites": [["Fe", "4a", 0, 0, 0], ["Ir", "4a", 0, 0, 0.4851], ["O", "8b", 0, 0.1957, 0.2443], ["O", "8b", 0, 0.1983, 0.7328]], "relaxed_in": "r²SCAN+U (U = 2.5 eV on Fe)", "before_relaxation": {"source": "a calculated one, made by putting other elements into a structure from the Materials Project or the Crystallography Open Database and relaxing it with the learned potential PET-OMat", "space_group": "I4_1md", "cell": {"a": 6.457, "c": 6.242}, "sites": [["Fe", "4a", 0, 0, 0], ["Ir", "4a", 0, 0, 0.4866], ["O", "8b", 0, 0.1956, 0.2444], ["O", "8b", 0, 0.1973, 0.735]]}}, "notes_on_the_results": {"notes": ["The states at the Fermi level are averaged over about 0.1 eV. Its bands overlap so little that this average may be what gives it most of them, so they and the Sommerfeld coefficient are only rough.", "Through its 6 O, Fe shares edges with 2 Ir, and corners with 4 Fe (Fe–O–Fe 131°) and 4 Ir. Through its 6 O, Ir shares edges with 2 Fe, and corners with 4 Fe and 4 Ir (Ir–O–Ir 130°).", "The relaxed crystal is itself among the listed phases, one from Alexandria.", "Occupations of the d shells' natural orbitals, out of 1 for each spin, with U = 2.5 eV on Fe: Fe, majority 1.00, 0.99 × 2, 0.98 × 2 and minority 0.29, 0.25, 0.12, 0.09, 0.05.", "The electrons with a U may settle in several states, and this is the lowest that a search found in this cell.", "It has no gap, as the valence and conduction bands overlap, by at least 0.13 eV.", "With spin–orbit coupling it has no gap, as the valence and conduction bands overlap by at least 0.15 eV. Without it there is none, as they overlap by at least 0.13 eV. The two overlaps come from different k-points, so a change in them needn't all be the coupling's.", "The crystal comes out as a metal with its U, which suits insulators: a U favours moments, and an order of charges or orbitals that would open a gap can be missed.", "That build's U acts on slightly different orbitals, and its runs started from the ground state's moments, but not from its filling of the orbitals. Of the runs with and without the coupling, our DFT code warned, as it usually does for a metal with a U, that a state with another order of spins, orbitals or charges may be lower and have a gap.", "With spin–orbit coupling, Ir's spin density can point many ways within each atom, and r²SCAN has no unique form for that. The run with it takes the locally collinear form, which follows the spin's direction at each point. The gap and Ir's spin can depend strongly on that choice, and on the code. The projected form, which is our DFT code's default and takes only the spin along one axis, tends to give narrower gaps, and the multicollinear form wider ones. None is known to be the most accurate. We haven't tested this form's energies or densities of states against another code."]}, "run_times": {"relaxation_and_ground_state": ["Our DFT code, r²SCAN+U single point, 17 runs: from 5 s (12 atoms, 192 k-points, light settings) to 78 s (12 atoms, 9×9×9 k-mesh, spin-polarised) on 4 vCPUs, summing to 5.4 min.", "Our DFT code, r²SCAN+U single point, 6 runs (spin-polarised): from 8 s to 32 s (both of those: 24 atoms, 96 k-points, light settings) on 16 vCPUs, summing to 1.7 min.", "Our DFT code, r²SCAN+U search for the lowest filling of the orbitals, 3 runs (12 atoms, 3×3×3 k-mesh, spin-polarised, light settings): 9 to 71 s each on 4 vCPUs, summing to 2.3 min.", "Our DFT code, r²SCAN+U relaxation (12 atoms, 7×7×7 k-mesh, spin-polarised, 5 steps): 21 s on 16 vCPUs (Intel Xeon).", "Our DFT code, r²SCAN+U relaxation (12 atoms, 7×7×7 k-mesh, spin-polarised, 7 steps): 28 s on 4 vCPUs (AMD EPYC 9R45).", "Our DFT code, r²SCAN+U relaxation (12 atoms, 7×7×7 k-mesh, spin-polarised, 6 steps): 5 s on one H100 GPU.", "Our DFT code, r²SCAN+U single point, 2 runs (12 atoms, 192 k-points, spin-polarised, light settings): 23 s to 2.1 min each on 4 vCPUs.", "Our DFT code, r²SCAN+U single point with band energies, 2 runs (12 atoms, 9×9×9 k-mesh, spin-polarised): 49 s (bands at 47 k-points) and 3.3 min (bands at 280 k-points) on 4 vCPUs.", "Our DFT code, r²SCAN+U single point with band energies (12 atoms, 9×9×9 k-mesh, bands at 1,034 k-points, spin-polarised): 50 s on 16 vCPUs (AMD EPYC).", "Our DFT code, r²SCAN+U single point with band energies (12 atoms, 192 k-points, bands at 19 k-points, with the density of states on a finer mesh, spin-polarised): 4.2 min on 4 vCPUs (Intel Xeon).", "Our DFT code, r²SCAN+U+SOC single point with band energies (12 atoms, 192 k-points, bands at 19 k-points, with a search for the band edges over many further k-points, with the density of states on a finer mesh): 8.8 min on 4 vCPUs (Intel Xeon).", "Together these used 2.6 vCPU-hours and 5 s of an H100."]}}